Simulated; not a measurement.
{"formula": "Ag2HgGeTe4", "space_group": "I-4", "property": "spin–orbit splittings at the band edges", "method": {"name": "r²SCAN with spin–orbit coupling", "program": "dft", "known_error": "In our tests on 11 semiconductors with no atom heavier than tellurium, r²SCAN's split-off energies were typically 5% under the measured ones (in Carrier and Wei, arXiv:cond-mat/0403409), while its gaps are usually too narrow, and its spin splittings have had only one test against measurement (Sakano et al., arXiv:1205.3005)."}, "notes": ["The bands, and so the gap, were made self-consistent with spin–orbit coupling, with no atom moved.", "The remaining notes are on the crystal's structure and ground state.", "r²SCAN+rVV10 puts Cu's and Ag's filled d levels too high, so such a compound's gap is typically 0.6 to 1.1 eV too narrow, and can close.", "With spin–orbit coupling a gap in r²SCAN+rVV10 is usually too narrow, so it needn't be nearer the real one than the gap without."], "structure": {"cell": {"a": 6.38, "c": 12.457}, "sites": [["Ag", "2a", 0, 0, 0], ["Ag", "2c", 0, 0.5, 0.25], ["Hg", "2b", 0, 0, 0.5], ["Ge", "2d", 0, 0.5, 0.75], ["Te", "8g", 0.2333, 0.2568, 0.8696]], "relaxed_in": "r²SCAN+rVV10", "starting_structure": "a calculated one, made by putting other elements into a structure from the Materials Project or the Crystallography Open Database and relaxing it with the learned potential PET-OMat"}, "values": {"r²SCAN_gap_without_the_coupling_eV": 0.12, "r²SCAN_gap_with_the_coupling_eV": 0.0}, "ground_state": {"method": "r²SCAN+rVV10", "program": "dft", "energy_above_hull_meV_per_atom": 7, "magnetic_order": "none"}, "notes_on_the_results": {"notes": ["With the coupling any gap is under 0.05 eV in this functional, so there are no band edges to tell of.", "HSE06 with the coupling keeps a gap, of 0.28 eV."]}, "run_times": {"this_property": ["r²SCAN single point, 2 runs (8 atoms): 9 s (36 k-points) and 10 s (144 k-points) on 4 vCPUs (AMD EPYC).", "r²SCAN single point with band energies, 3 runs (8 atoms, 5×5×5 k-mesh): from 13 s (bands at 3 k-points) to 38 s (bands at 80 k-points) on 4 vCPUs (AMD EPYC), summing to 65 s.", "r²SCAN+SOC single point with band energies (8 atoms, 75 k-points, with a search for the band edges over many further k-points): 66 s on 16 vCPUs (AMD EPYC).", "Together these used 23 vCPU-minutes."]}}